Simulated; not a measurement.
{"formula": "CsInThCl6", "space_group": "P-31c", "property": "electric field gradients and quadrupole couplings", "method": {"name": "r²SCAN+rVV10", "program": "dft", "known_error": "In our tests on 74 crystals, 83 quadrupole couplings of various elements lay typically 10% from the measured ones, and within 25% four times in five, though small ones can be far off."}, "notes": ["The gradients are for atoms at rest. Vzz is the tensor's principal value of largest size. A coupling is the size of eQVzz/h, for the isotope's tabulated quadrupole moment Q (Stone, IAEA, INDC(NDS)-0833, 2021).", "Spin–orbit coupling is left out, which can move the gradients at and beside In and Th. In our tests it moved some heavy elements' by next to nothing, and Bi's in Bi₂Se₃ by over half.", "We haven't compared a gradient at Th with measurement, so the known error doesn't cover it.", "The remaining notes are on the crystal's structure and ground state.", "The gap of a halide in r²SCAN+rVV10 is typically 25 to 35% too narrow, by our tests."], "caution": "Some of these results are doubtful; see the notes after them.", "structure": {"cell": {"a": 7.939, "c": 12.628}, "sites": [["Cs", "2b", 0, 0, 0], ["In", "2c", "1/3", "2/3", 0.25], ["Th", "2d", "2/3", "1/3", 0.25], ["Cl", "12i", 0.0431, 0.3973, 0.6302]], "relaxed_in": "r²SCAN+rVV10", "starting_structure": "a calculated one from the Alexandria database"}, "values": {"sites": {"Cs": {"Vzz_1e21_V_per_m2": 4.33, "asymmetry": 0.0, "isotope": "133Cs", "quadrupole_coupling_size_MHz": 0.359, "highest_NQR_line_MHz": 0.077}, "In": {"Vzz_1e21_V_per_m2": 1.76, "asymmetry": 0.0, "isotope": "115In", "quadrupole_coupling_size_MHz": 32.9, "highest_NQR_line_MHz": 5.48}, "Th": {"Vzz_1e21_V_per_m2": 6.93, "asymmetry": 0.0, "isotope": "229Th", "quadrupole_coupling_size_MHz": 521, "highest_NQR_line_MHz": 156}, "Cl": {"Vzz_1e21_V_per_m2": 2.32, "asymmetry": 0.96, "Vzz_axis": "at 19° to its shortest bond (to Th)", "isotope": "35Cl", "quadrupole_coupling_size_MHz": 4.57, "highest_NQR_line_MHz": 2.62}}}, "ground_state": {"method": "r²SCAN+rVV10", "program": "dft", "energy_above_hull_meV_per_atom": 88, "magnetic_order": "none"}, "notes_on_the_results": {"notes": ["By Löwdin's projections, Cl's p orbital along the axis of Vzz holds 1.75 electrons, and the two across it 1.83 each on average. These counts move charge from anions to cations, so they compare only between sites with like neighbours, and to about 0.03 electron. In our tests an imbalance of under 0.2 electron followed the gradient poorly.", "Where the asymmetry is near 1, Vzz's sign and axis say little."]}, "run_times": {"this_property": ["r²SCAN+rVV10 single point with electric field gradients (18 atoms, 75 k-points): 18 s on 16 vCPUs (Intel Xeon).", "r²SCAN+rVV10 single point (18 atoms, 75 k-points): 20 s on 16 vCPUs (Intel Xeon).", "Together these used 10 vCPU-minutes."]}}